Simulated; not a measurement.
{"formula": "PbSe", "space_group": "Fm-3m", "property": "a dopant's or impurity's charge states, levels and formation energy", "of": {"defect": "Sn on Se's site"}, "series": ["Guests on Se's site in PbSe (Fm-3m)", "Sn on Se's site in different crystals"], "results": {"r²SCAN+rVV10": {"method": {"name": "r²SCAN+rVV10 supercell at one k-point, searched from several starting structures in PBEsol, corrected for its size, and set against HSE06's band edges, with the energies of the states that are stable or nearly so from a larger supercell of 128 atoms at four k-points", "program": "VASP 6.6.1 for the supercells and the alignment of the band edges, and our DFT code for the host's permittivities, gap in HSE06 and competing phases, with our own scripts for the search, the relaxations and the size correction", "known_error": "As it's run here, against 16 measured levels of s and p elements on a site (12 in Si or Ge), this method was 0.09 eV off on average, or 7% of the gap (34% at worst), where guessing mid-gap is 31% off. That passed our mark. It gave no value for 2 more. For impurities of all sorts it missed our pass mark in Ge, since it lacked over a fifth of the levels and it often mistook the change from one guest to another: 29 levels were 24% of the gap off on average, and mostly too high. The tests of the method as it's run here weren't blind: the calculation, and our rules for which values count, were refined after results on those cases had been seen, though nothing was fitted to them. Formation energies were checked only for 8 interstitial 3d metals in Si, and were 0.43 eV (16%) from measured ones on average, and mostly too low.", "formation_energies": "They are VASP's, all lowered by 0.01 eV, which is our DFT code's difference from it on single points at a charge of −2, each with its own elements. That is because VASP's PAW files here are lighter."}, "values": {"host_band_gap_in_HSE06_eV": 0.72, "stable_charges": [4, 0, -1, -2], "further_charges_may_be_stable": true, "transition_levels": [{"charges": "+4/0", "above_valence_band_eV": 0.28, "below_conduction_band_eV": 0.44}, {"charges": "0/-1", "above_valence_band_eV": 0.3, "below_conduction_band_eV": 0.42}, {"charges": "-1/-2", "above_valence_band_eV": 0.31, "below_conduction_band_eV": 0.41}], "formation_energy_with_fermi_level_at_valence_band_top_eV": {"+4": 0.64, "+2": 1.57, "0": 1.74, "-1": 2.04, "-2": 2.35}, "formation_energy_with_fermi_level_in_mid_gap_eV": 1.63, "growth_for_these_energies": {"favours_the_defect": "most", "chemical_potentials_from_elements_at_0_K_eV": {"Sn": 0.0, "Se": -1.33}, "in_equilibrium_with": ["elemental Pb", "elemental Sn"]}, "unpaired_electrons": {"+4": 0, "0": 2, "-1": 1, "-2": 0}}, "bader_charges": {"method": "Bader's partition of r²SCAN+rVV10's density in our DFT code, on VASP's structures and spins, in units of e. They are usually much smaller than formal charges.", "by_the_cell's_charge": {"+4": {"guest": 0.73, "atom_that_it_replaces": -0.96, "nearest_neighbours": [{"element": "Pb", "count": 3, "mean_charge": 0.86, "in_the_perfect_crystal": 0.96}, {"element": "Se", "count": 3, "mean_charge": -0.88, "in_the_perfect_crystal": -0.96}]}, "0": {"guest": -0.3, "atom_that_it_replaces": -0.96, "nearest_neighbours": [{"element": "Pb", "count": 6, "mean_charge": 0.81, "in_the_perfect_crystal": 0.96}]}, "−1": {"guest": -0.5, "atom_that_it_replaces": -0.96, "nearest_neighbours": [{"element": "Pb", "count": 6, "mean_charge": 0.77, "in_the_perfect_crystal": 0.96}]}, "−2": {"guest": -0.63, "atom_that_it_replaces": -0.96, "nearest_neighbours": [{"element": "Pb", "count": 6, "mean_charge": 0.74, "in_the_perfect_crystal": 0.96}]}}}, "second_code": {"method": "Our DFT code repeated the stable states in r²SCAN+rVV10 as single points on VASP's structures and spins, with its own PAW files and its own energies of the elements. It then searched each for a lower electronic state, with the spin free and the atoms held. The structures, the band edges, any change in a larger supercell and any hydrogen-like estimate are taken from the first calculation, so those aren't checked.", "levels_above_valence_band": {"(+4/0)": {"VASP_eV": 0.28, "dft_eV": 0.28, "difference_as_percent_of_the_gap": 1.2}, "(0/−1)": {"VASP_eV": 0.3, "dft_eV": 0.3, "difference_as_percent_of_the_gap": -0.3}, "(−1/−2)": {"VASP_eV": 0.31, "dft_eV": 0.3, "difference_as_percent_of_the_gap": -0.6}}, "formation_energy_from_the_elements_in_mid_gap": {"VASP_eV": 2.98, "dft_eV": 2.96, "difference_as_percent": -0.5}, "search_by_charge": {"+4": "It found no state more than 0.05 eV lower.", "0": "It found no state more than 0.05 eV lower.", "−1": "It found no state more than 0.05 eV lower.", "−2": "It found no state more than 0.05 eV lower."}}}, "HSE06": {"method": {"name": "HSE06 supercell at one k-point, with the atoms relaxed from where r²SCAN+rVV10 left them after a search in PBEsol, and corrected for its size, with r²SCAN+rVV10's changes of energy in a larger supercell of 128 atoms at four k-points", "program": "Our DFT code, after the semilocal runs in VASP 6.6.1, with our own scripts for the search, the relaxations and the size correction", "known_error": "As it's run here, against 18 measured levels of s and p elements on a site (13 in Si or Ge), this method was 0.08 eV off on average, or 9% of the gap (36% at worst), and mostly too high, where guessing mid-gap is 32% off. That passed our mark. For impurities of all sorts it missed our pass mark in Ge, since it lacked over a fifth of the levels and it often mistook the change from one guest to another: 30 levels were 24% of the gap off on average, and mostly too high. The tests of the method as it's run here weren't blind: the calculation, and our rules for which values count, were refined after results on those cases had been seen, though nothing was fitted to them."}, "values": {"host_band_gap_eV": 0.72, "stable_charges": [4, -2], "further_charges_may_be_stable": true, "transition_levels": [{"charges": "+4/-2", "above_valence_band_eV": 0.34, "below_conduction_band_eV": 0.38}]}}, "DD-RSH-CAM": {"method": {"name": "DD-RSH-CAM supercell at one k-point, with the atoms relaxed from where r²SCAN+rVV10 left them after a search in PBEsol, and corrected for its size, with r²SCAN+rVV10's changes of energy in a larger supercell of 128 atoms at four k-points", "program": "Our DFT code, after the semilocal runs in VASP 6.6.1, with our own scripts for the search, the relaxations and the size correction", "known_error": "As it's run here, against 16 measured levels of s and p elements on a site (13 in Si or Ge), this method was 0.10 eV off on average, or 10% of the gap (42% at worst), and mostly too high, where guessing mid-gap is 31% off. That passed our mark. It gave no value for 2 more. For impurities of all sorts it missed our pass mark in Ge, since it lacked over a fifth of the levels and it often mistook the change from one guest to another: 30 levels were 23% of the gap off on average, and mostly too high. The tests of the method as it's run here weren't blind: the calculation, and our rules for which values count, were refined after results on those cases had been seen, though nothing was fitted to them."}, "values": {"host_band_gap_eV": 0.54, "stable_charges": [4, -2], "further_charges_may_be_stable": true, "transition_levels": [{"charges": "+4/-2", "above_valence_band_eV": 0.21, "below_conduction_band_eV": 0.33}]}}}, "formation_energy_from_the_elements_in_mid_gap": {"about": "The guest comes from its element at 0 K, and any atom that it replaces returns to its own, so no compound limits their chemical potentials. The Fermi level is in the middle of HSE06's gap, and each method has its own lowest charge there. The elements have r²SCAN's structures and magnetic orders in each method, but for weak moments and moves worth under 0.05 eV, and any change that r²SCAN found in a larger supercell is added in each. Unless it's noted otherwise, the r²SCAN and rev-vdW-DF2 values are VASP's, shifted by our DFT code's difference from it on single points in r²SCAN. The HSE06 value comes from the same code and supercells as its levels, with no dispersion forces. The rev-vdW-DF2 value comes from single points in VASP on r²SCAN's structures and spins, at each charge within 0.5 eV of the lowest in r²SCAN. HSE06's and rev-vdW-DF2's formation energies haven't been checked against measurements.", "r²SCAN+rVV10": {"program": "VASP, shifted towards our DFT code", "charge": -2, "energy_eV": 2.96}, "HSE06": {"program": "our DFT code", "charge": -2, "energy_eV": 3.0, "by_charge_with_fermi_level_at_valence_band_top_eV": {"+4": 1.69, "−2": 3.72}}, "rev-vdW-DF2": {"program": "VASP, shifted towards our DFT code", "charge": -2, "energy_eV": 2.63}, "agreement": {"on_the_sign": "they agree", "spread_eV": 0.37, "spread_as_percent_of_the_mean_size": 13}}, "explaining_quantities": {"about": "These are for the first supercell, and the charges that came out stable, except those whose energy is only an estimate. Each functional relaxes from the last one's structure, and stops once it's predicted to gain under 8 meV more (16 in r²SCAN, after its first step), so distances may be a few hundredths of an Å off its own minimum, or still the last one's. One k-point can split bonds that should be equal, by as much as 6% for a soft centre in a narrow gap, and so a splitting of that size doesn't show a real distortion. A guest's move off its site may be false too. Orbitals are Kohn–Sham ones at the supercell's one k-point, which misses the band edges, and count from that functional's own valence-band top with no correction for the cell's charge, so they aren't transition levels. The nearest atoms needn't all be bonded.", "host_band_edges_on_r²SCAN+rVV10's_structure_with_the_mean_potentials_aligned": {"r²SCAN+rVV10": {"valence_band_top_eV": 0.0, "conduction_band_bottom_eV": 0.57}, "HSE06": {"valence_band_top_eV": -0.12, "conduction_band_bottom_eV": 0.6}}, "host_static_permittivity_in_r²SCAN_principal_values": [215.4, 215.4, 215.4], "r²SCAN+rVV10": {"moments_and_shares": "within VASP's atomic spheres", "nearest_atoms_of_the_replaced_atom_Å": {"Pb": [3.07, 3.07, 3.07, 3.07, 3.07, 3.07]}, "by_charge": {"+4": {"nearest_atoms_Å": {"Se": [2.71, 2.76, 2.77], "Pb": [3.04, 3.05, 3.13]}, "guest_off_its_site_Å": 2.11, "largest_move_of_a_host_atom_Å": 0.57, "the_cell's_moment_μB": 0, "highest_filled_orbital": {"eV": -0.46, "percent_on_the_guest": 0}, "lowest_empty_orbital": {"eV": 0.6, "percent_on_the_guest": 12}}, "0": {"no_atom_moved_in_this_functional": true, "nearest_atoms_Å": {"Pb": [3.09, 3.11, 3.14, 3.14, 3.15, 3.16]}, "guest_off_its_site_Å": 0.02, "largest_move_of_a_host_atom_Å": 0.09, "the_cell's_moment_μB": 2, "moment_on_the_guest_μB": 0.42, "highest_filled_orbital": {"eV": 0.04, "percent_on_the_guest": 20}, "lowest_empty_orbital": {"eV": 0.45, "percent_on_the_guest": 33}}, "-1": {"nearest_atoms_Å": {"Pb": [3.02, 3.02, 3.02, 3.02, 3.04, 3.04]}, "guest_off_its_site_Å": 0.01, "largest_move_of_a_host_atom_Å": 0.09, "the_cell's_moment_μB": 1, "moment_on_the_guest_μB": 0.16, "highest_filled_orbital": {"eV": 0.04, "percent_on_the_guest": 18}, "lowest_empty_orbital": {"eV": 0.34, "percent_on_the_guest": 20}}, "-2": {"nearest_atoms_Å": {"Pb": [2.99, 2.99, 3.0, 3.0, 3.0, 3.01]}, "guest_off_its_site_Å": 0.01, "largest_move_of_a_host_atom_Å": 0.08, "the_cell's_moment_μB": 0, "highest_filled_orbital": {"percent_on_the_guest": 19}, "lowest_empty_orbital": {"eV": 0.92, "percent_on_the_guest": 1}}}}, "HSE06": {"moments_and_shares": "Hirshfeld's and Voronoi's, in our DFT code", "nearest_atoms_of_the_replaced_atom_Å": {"Pb": [3.07, 3.07, 3.07, 3.07, 3.07, 3.07]}, "by_charge": {"+4": {"nearest_atoms_Å": {"Se": [2.69, 2.74, 2.74], "Pb": [3.07, 3.08, 3.16]}, "guest_off_its_site_Å": 2.17, "largest_move_of_a_host_atom_Å": 0.59, "the_cell's_moment_μB": 0, "highest_filled_orbital": {"eV": -0.5, "percent_on_the_guest": 1}, "lowest_empty_orbital": {"eV": 0.85, "percent_on_the_guest": 9}}, "-2": {"no_atom_moved_in_this_functional": true, "nearest_atoms_Å": {"Pb": [2.99, 2.99, 3.0, 3.0, 3.0, 3.01]}, "guest_off_its_site_Å": 0.01, "largest_move_of_a_host_atom_Å": 0.08, "the_cell's_moment_μB": 0, "highest_filled_orbital": {"eV": 0.16, "percent_on_the_guest": 19}, "lowest_empty_orbital": {"eV": 1.08, "percent_on_the_guest": 1}}}}, "DD-RSH-CAM": {"moments_and_shares": "Hirshfeld's and Voronoi's, in our DFT code", "nearest_atoms_of_the_replaced_atom_Å": {"Pb": [3.07, 3.07, 3.07, 3.07, 3.07, 3.07]}, "by_charge": {"+4": {"nearest_atoms_Å": {"Se": [2.7, 2.75, 2.76], "Pb": [3.06, 3.07, 3.15]}, "guest_off_its_site_Å": 2.14, "largest_move_of_a_host_atom_Å": 0.59, "the_cell's_moment_μB": 0, "highest_filled_orbital": {"eV": -0.54, "percent_on_the_guest": 1}, "lowest_empty_orbital": {"eV": 0.67, "percent_on_the_guest": 9}}, "-2": {"nearest_atoms_Å": {"Pb": [3.01, 3.01, 3.02, 3.02, 3.02, 3.03]}, "guest_off_its_site_Å": 0.0, "largest_move_of_a_host_atom_Å": 0.06, "the_cell's_moment_μB": 0, "highest_filled_orbital": {"eV": 0.12, "percent_on_the_guest": 18}, "lowest_empty_orbital": {"eV": 0.91, "percent_on_the_guest": 1}}}}}, "structure": {"host": {"relaxed_in": "r²SCAN+rVV10", "relaxed_by": "our DFT code", "cell": {"a": 6.141}, "sites": [["Pb", "4a", 0, 0, 0], ["Se", "4b", 0.5, 0.5, 0.5]], "starting_structure": "a measured one from the Crystallography Open Database"}, "defect_in_r²SCAN+rVV10": {"supercell_vectors_Å": [[9.211, 0.0, -9.211], [0.0, 9.211, -9.211], [9.211, 9.211, 0.0]], "the_16_nearest_atoms_from_the_guest_by_charge_Å": {"+4": [["Se", 1.79, -0.96, -1.79], ["Se", -1.13, 1.85, -1.71], ["Se", 1.71, 1.86, 1.13], ["Pb", -1.58, -1.43, -2.16], ["Pb", 2.19, -1.41, 1.58], ["Pb", -1.5, 2.28, 1.54], ["Pb", 2.02, 2.14, -1.99], ["Pb", -1.28, -4.33, 1.32], ["Pb", -4.41, -1.19, 1.3], ["Pb", -1.28, -1.19, 4.43], ["Se", 1.82, -4.24, 1.27], ["Se", -1.27, -4.26, -1.82], ["Se", -4.38, -1.14, -1.84], ["Se", 1.84, -1.13, 4.38], ["Se", -4.36, 1.94, 1.24], ["Pb", 1.85, -4.2, -1.81]], "0": [["Pb", -0.02, 3.09, -0.02], ["Pb", -0.01, -3.11, -0.01], ["Pb", 3.14, -0.04, 0.0], ["Pb", 0.0, -0.03, 3.14], ["Pb", -3.15, -0.02, -0.03], ["Pb", -0.04, -0.03, -3.15], ["Se", 3.06, -0.02, -3.06], ["Se", -3.06, -0.02, 3.06], ["Se", 0.0, 3.04, -3.09], ["Se", -3.09, 3.04, 0.0], ["Se", 3.1, 3.05, 0.01], ["Se", 0.01, 3.05, 3.1], ["Se", -3.09, -3.07, 0.0], ["Se", 0.0, -3.07, -3.09], ["Se", 0.01, -3.07, 3.09], ["Se", 3.1, -3.07, 0.01]], "-1": [["Pb", 3.01, -0.02, -0.06], ["Pb", -0.03, 3.02, -0.02], ["Pb", -0.01, -3.02, 0.0], ["Pb", -0.07, -0.01, 3.02], ["Pb", 0.03, 0.01, -3.04], ["Pb", -3.04, 0.01, 0.05], ["Se", 3.09, 0.0, -3.06], ["Se", -3.09, 0.01, -3.08], ["Se", 0.01, -3.08, -3.09], ["Se", -3.07, 0.01, 3.09], ["Se", -3.09, -3.08, 0.02], ["Se", 0.01, 3.08, -3.09], ["Se", -3.09, 3.08, 0.02], ["Se", 3.11, -3.08, 0.01], ["Se", 3.11, 3.08, 0.01], ["Se", 0.0, -3.08, 3.11]], "-2": [["Pb", 2.99, -0.01, -0.03], ["Pb", -0.03, 0.0, 2.99], ["Pb", -3.0, 0.0, 0.01], ["Pb", 0.01, 0.0, -3.0], ["Pb", -0.01, 3.0, -0.01], ["Pb", 0.0, -3.01, 0.0], ["Se", 3.08, 0.0, 3.08], ["Se", -3.08, 0.01, -3.08], ["Se", -3.1, -3.09, 0.02], ["Se", 0.02, -3.09, -3.1], ["Se", 3.11, 3.09, -0.02], ["Se", -0.02, 3.09, 3.1], ["Se", -0.02, -3.09, 3.11], ["Se", 0.02, 3.1, -3.11], ["Se", 3.11, -3.1, -0.02], ["Se", -3.11, 3.1, 0.02]]}}}, "notes": {"on all the methods": ["Charges from +4 to −2 were calculated, in a supercell of 54 atoms whose images lie 13.0 Å apart. There, at one mean-value k-point, away from Γ, VASP relaxed 70 defect structures with PBEsol, and then, with r²SCAN+rVV10, the best at each charge that the defect held. A relaxation stops, often at its first step in the second functional, once it is predicted to gain under 4 meV more in the first or 8 meV in the second (16 after its first step), and that gain is counted. One that runs out of steps may have up to 50 meV left. The size correction (after Kumagai and Oba) uses a static permittivity of over 200. Of the structures in PBEsol, 40 began from random distortions, at charges of +4, +2, +1, 0, −1 and −2. Where PBEsol left other forms near the best there, the lowest few were relaxed in r²SCAN+rVV10 too. Last, five in PBEsol began from the best structure of a nearby charge. That stage found no clearly lower state that is counted. Since the first supercell's size can decide between close structures, one more of them, at a charge of +4, was relaxed in r²SCAN+rVV10 in a larger one too. No clearly lower state came of that.", "No charge more positive than +4 was calculated, though it may reach one, so a level may be missing, and the formation energy too high.", "At a charge of +4 it has moved so far that it is really an interstitial beside a vacancy.", "Only the nearest neighbours are listed, so longer bonds may be left out.", "Every value leaves out spin–orbit coupling, which in r²SCAN+rVV10 narrows the host's gap by 0.54 eV (95%).", "The host was relaxed with its symmetry kept. On a coarser k-mesh that both codes took, VASP's gap with the supercell's PAW files differs from our DFT code's in HSE06 by +0.020 eV (+2.7%), and in DD-RSH-CAM by +0.061 eV (+11.4%). The conduction-band bottom is set by our DFT code's gap, so depths below it from VASP's cells would change by as much against VASP's own.", "DD-RSH-CAM's share of exact exchange comes from the electronic permittivity in r²SCAN, and wasn't made self-consistent. Fitted to the screening in the random-phase approximation on r²SCAN's bands, its inverse range is 1.19 Å⁻¹.", "Spin–orbit coupling closes the host's gap in r²SCAN, or nearly does, and may invert its bands, so that gap's change may understate how far the edges move.", "The search can still miss a lower structure. In 91 settled defects of a random sample, twelve further random starting structures at each charge that they held lowered the least energy at some Fermi level by over 0.1 eV in 11, in r²SCAN's first supercell. The median of those falls was 0.4 eV (17% of the gap), and the largest 1.9 eV. Counting unstable charges too, 27 of 424 states fell by over 0.1 eV. This record's values include no such further random structures.", "To scale any error here, 0.1 eV is 14% of this crystal's gap in HSE06. The tests and other runs of ours that the methods' notes cite mostly used earlier builds of the programs."], "on r²SCAN+rVV10": ["Aligned by the mean electrostatic potential, HSE06's valence-band top lies 0.12 eV below r²SCAN+rVV10's, and its conduction-band bottom 0.03 eV above r²SCAN+rVV10's, whose gap is 0.57 eV with the supercell's settings. Unless it is said below, a deep level stays put while those edges move, so its depth changes by that edge's shift.", "With r²SCAN+rVV10, VASP also relaxed the states that are stable or nearly so in a larger supercell, of 128 atoms whose images lie 17.4 Å apart, and corrected them likewise. That changed their energies by 0.00 eV at +4, +0.29 eV at +2, +0.21 eV at +1, +0.14 eV at 0, +0.08 eV at −1 and −0.03 eV at −2. In that cell they and the perfect crystal were last relaxed with four k-points in place of one, which by itself changed their energies by up to 0.07 eV, except that a state with a trapped or a widely spread carrier kept one, and takes that change from a state without it. The results include those changes, while the structures and the relaxation that follows a capture are the first cell's. Any other charge takes the change of the nearest one that was repeated. Counting from the valence-band top, the first cell alone gave (+4/0) at 0.24 eV; (0/−1) at 0.36 eV; (−1/−2) at 0.42 eV. A still larger cell might move (−1/−2) by up to as much again, either way.", "The level (+4/0) takes more than one electron at once (negative U), and there the charge +3 lies 0.43 eV higher by a hydrogen-like estimate, +2 lies 0.38 eV higher and +1 lies 0.37 eV higher.", "At a charge of −2, it has 6 Pb at 3.00 Å, where Se had 6 Pb at 3.07 Å. At a charge of −1, with one unpaired electron, it has 6 Pb at 3.02 to 3.04 Å, where Se had 6 Pb at 3.07 Å. At a charge of 0, with two unpaired electrons and 37% of the atoms' spin on one Sn, it has 6 Pb at 3.09 to 3.16 Å, where Se had 6 Pb at 3.07 Å. At a charge of +4, it has 3 Se at 2.71 to 2.77 Å and 3 Pb at 3.04 to 3.13 Å, where Se had 6 Pb at 3.07 Å (of which 3 Pb are now 4.71 to 4.76 Å away), and lies 2.1 Å off the site.", "At a charge of +2 it or the atoms near it can rearrange, but the best such structure that was found misses being stable by 0.38 eV where it comes nearest: it has 2 Se at 2.75 Å and 3 Pb at 2.92 to 3.21 Å, where Se had 6 Pb at 3.07 Å (of which 3 Pb are now 4.05 to 4.42 Å away), and lies 1.7 Å off the site, and one Pb atom has moved 1.2 Å away from the defect's site.", "At a charge of −1 the defect can capture an electron from the conduction-band bottom, which frees 0.41 eV. The atoms then move, by 2.6 amu^½ Å in mass-weighted distance, and give 0.12 eV to phonons. Of that relaxation, 0.06 eV is the correction for the cell's size, mostly for the ions' polarisation beyond it. The motion and its forces are only those within the cell. They relax too little within the cell for the phonons' energy to be told from noise. Any error in HSE06's gap passes into these energies. In our tests of an earlier version of this method in GaN, emission peaks were 0.15 to 0.9 eV too low, or 4 to 26% of its gap. In r²SCAN+rVV10 a larger supercell with four k-points makes the relaxation energy 58% higher. Neither cell's value is known to be right. This capture's own is the first cell's, so it and the distance, Huang–Rhys factor, barrier and emission that go with it can't be trusted. The zero-phonon line doesn't depend on it.", "That near the valence-band top, and at so high a charge, (+4/0) may not lie in the gap at all, given the error of the correction for the cell's size. No sure result came of the search for a distortion that traps a hole at a charge of −2, so a lower state at a charge of −1 may have been missed.", "These numbers aren't settled, and are only for information. With the Fermi level at the valence-band top, the formation energy came out at 1.84 eV at a charge of +1.", "The charge −1 is stable by only 0.01 eV, which is within this method's error, so it may not be stable at all.", "The chemical potentials rest on energies at 0 K in r²SCAN+rVV10, by our DFT code, of the elements, the host and any competing phases, each relaxed within its symmetry and searched for lower magnetic states in small cells. Those phases were picked from lists of known and predicted crystals by earlier calculations and learned potentials' estimates, so one may have been missed. Unmeasured cells that seem to be only the host with a little of the guest weren't counted."], "on HSE06": ["Our DFT code then relaxed the perfect cell and seven of the defect's structures in HSE06, on the same lattice but without dispersion forces. The perfect cell's atoms hardly moved. The valence-band top is the perfect cell's highest level, moved by HSE06's step from its k-point to the true top, and the gap of 0.7 eV is HSE06's by our DFT code.", "At each structure's end our DFT code searched for a lower electronic state, with the net spin free. The atoms were held in that search, so it can miss a state that is lower only once they have moved. For the states that count it found none more than 0.03 eV lower.", "With r²SCAN+rVV10, VASP also relaxed the states that are stable or nearly so in a larger supercell, of 128 atoms whose images lie 17.4 Å apart, and corrected them likewise. That changed their energies by 0.00 eV at +4, +0.29 eV at +2, +0.21 eV at +1, +0.14 eV at 0, +0.08 eV at −1 and −0.03 eV at −2. In that cell they and the perfect crystal were last relaxed with four k-points in place of one, which by itself changed their energies by up to 0.07 eV, except that a state with a trapped or a widely spread carrier kept one, and takes that change from a state without it. HSE06 wasn't run in that cell, and its energies at those charges are given the same changes. A still larger cell might move a level by up to as much again, either way. Any other charge takes the change of the nearest one that was repeated.", "As the Fermi level rises through the gap, the defect's charge goes from +4 to −2. (+4/−2) lies 0.34 eV above the valence-band top and 0.38 eV below the conduction-band bottom. It takes more than one electron at once (negative U), and there the charge +3 lies 0.37 eV higher by a hydrogen-like estimate, +2 lies 0.38 eV higher, +1 lies 0.29 eV higher, 0 lies 0.09 eV higher and −1 lies 0.06 eV higher.", "Counting from the valence-band top, the study from r²SCAN+rVV10's energies, in the same gap, has (+4/0) at 0.28 eV; (0/−1) at 0.30 eV; (−1/−2) at 0.31 eV.", "At a charge of −2, it has 6 Pb at 3.00 Å, where Se had 6 Pb at 3.07 Å. At a charge of +4, it has 3 Se at 2.69 to 2.74 Å and 3 Pb at 3.07 to 3.16 Å, where Se had 6 Pb at 3.07 Å (of which 3 Pb are now 4.79 to 4.85 Å away), and lies 2.2 Å off the site.", "At a charge of +2 it can rearrange, but the best such structure that was found misses being stable by 0.38 eV where it comes nearest: it has 2 Se at 2.74 Å and 3 Pb at 2.89 to 3.23 Å, where Se had 6 Pb at 3.07 Å (of which 3 Pb are now 4.09 to 4.52 Å away), and lies 1.7 Å off the site, and one Pb atom has moved 1.2 Å away from the defect's site.", "The defect's own relaxation in HSE06 gained 0.03 eV at +4, 0.03 eV at +2, 0.01 eV at +1, 0.00 eV at 0, 0.01 eV at −1 and 0.00 eV at −2.", "The following capture's numbers are only for information, and aren't settled, since one of its two states isn't counted as stable. At a charge of −1 the defect can capture an electron from the conduction-band bottom, which frees 0.44 eV. The atoms then move, by 3.2 amu^½ Å in mass-weighted distance, and give 0.17 eV to phonons, so the emission peaks at 0.27 eV. Of that relaxation, 0.07 eV is the correction for the cell's size, mostly for the ions' polarisation beyond it. The motion and its forces are only those within the cell. By the forces that set off that motion, the phonons' mean energy is 11 meV, and so the Huang–Rhys factor is 15. That makes the band 0.10 eV wide at half its height in the cold, and 0.22 eV at 300 K. The two states' parabolas cross 0.11 eV up, which is the classical barrier to capture without light. Any error in HSE06's gap passes into these energies. This capture is at the level (−1/−2), 0.28 eV above the valence-band top and 0.44 eV below the conduction-band bottom. That isn't among the levels above, since the state at a charge of −1 misses being stable by 0.06 eV where it comes nearest. In that state, with one unpaired electron, it has 6 Pb at 3.03 to 3.07 Å, where Se had 6 Pb at 3.07 Å.", "No sure result came of the search for a distortion that traps a hole at a charge of −2, so a lower state at a charge of −1 may have been missed."], "on DD-RSH-CAM": ["Our DFT code then relaxed the perfect cell and seven of the defect's structures in DD-RSH-CAM, on the same lattice but without dispersion forces. The perfect cell's atoms hardly moved. The valence-band top is the perfect cell's highest level, moved by DD-RSH-CAM's step from its k-point to the true top, and the gap of 0.5 eV is DD-RSH-CAM's by our DFT code. DD-RSH-CAM's share of exact exchange falls from 100% at short range to 6% at long range, which is the inverse of the crystal's electronic permittivity, and is half way between at 0.4 Å.", "At each structure's end our DFT code searched for a lower electronic state, with the net spin free. The atoms were held in that search, so it can miss a state that is lower only once they have moved. For the states that count it found none more than 0.03 eV lower.", "With r²SCAN+rVV10, VASP also relaxed the states that are stable or nearly so in a larger supercell, of 128 atoms whose images lie 17.4 Å apart, and corrected them likewise. That changed their energies by 0.00 eV at +4, +0.29 eV at +2, +0.21 eV at +1, +0.14 eV at 0, +0.08 eV at −1 and −0.03 eV at −2. In that cell they and the perfect crystal were last relaxed with four k-points in place of one, which by itself changed their energies by up to 0.07 eV, except that a state with a trapped or a widely spread carrier kept one, and takes that change from a state without it. DD-RSH-CAM wasn't run in that cell, and its energies at those charges are given the same changes. A still larger cell might move a level by up to as much again, either way. Any other charge takes the change of the nearest one that was repeated.", "As the Fermi level rises through the gap, the defect's charge goes from +4 to −2. (+4/−2) lies 0.21 eV above the valence-band top and 0.33 eV below the conduction-band bottom. It takes more than one electron at once (negative U), and there the charge +3 lies 0.31 eV higher by a hydrogen-like estimate, +2 lies 0.36 eV higher, +1 lies 0.18 eV higher, 0 lies 0.04 eV higher and −1 lies 0.01 eV higher.", "Counting from the valence-band top, the study from r²SCAN+rVV10's energies, in HSE06's gap of 0.7 eV, has (+4/0) at 0.28 eV; (0/−1) at 0.30 eV; (−1/−2) at 0.31 eV. That puts (+4/0) 0.44 eV, (0/−1) 0.42 eV and (−1/−2) 0.41 eV below HSE06's conduction-band bottom.", "At a charge of −2, it has 6 Pb at 3.02 Å, where Se had 6 Pb at 3.07 Å. At a charge of +4, it has 3 Se at 2.70 to 2.76 Å and 3 Pb at 3.06 to 3.15 Å, where Se had 6 Pb at 3.07 Å (of which 3 Pb are now 4.75 to 4.81 Å away), and lies 2.1 Å off the site.", "At a charge of +2 it can rearrange, but the best such structure that was found misses being stable by 0.36 eV where it comes nearest: it has 2 Se at 2.74 Å and 3 Pb at 2.92 to 3.24 Å, where Se had 6 Pb at 3.07 Å (of which 3 Pb are now 4.07 to 4.47 Å away), and lies 1.7 Å off the site, and one Pb atom has moved 1.2 Å away from the defect's site.", "The defect's own relaxation in DD-RSH-CAM gained 0.02 eV at +4, 0.02 eV at +2, 0.00 eV at +1, 0.00 eV at 0, 0.02 eV at −1 and 0.00 eV at −2.", "The following capture's numbers are only for information, and aren't settled, since one of its two states isn't counted as stable. At a charge of −1 the defect can capture an electron from the conduction-band bottom, which frees 0.34 eV. The atoms then move, by 2.6 amu^½ Å in mass-weighted distance, and give 0.15 eV to phonons, so the emission peaks at 0.19 eV. Of that relaxation, 0.06 eV is the correction for the cell's size, mostly for the ions' polarisation beyond it. The motion and its forces are only those within the cell. By the forces that set off that motion, the phonons' mean energy is 11 meV, and so the Huang–Rhys factor is 13. That makes the band 0.10 eV wide at half its height in the cold, and 0.21 eV at 300 K. The two states' parabolas cross 0.06 eV up, which is the classical barrier to capture without light. Any error in DD-RSH-CAM's gap passes into these energies. This capture is at the level (−1/−2), 0.19 eV above the valence-band top and 0.34 eV below the conduction-band bottom. That isn't among the levels above, since the state at a charge of −1 misses being stable by 0.01 eV where it comes nearest. In that state, with one unpaired electron, it has 6 Pb at 3.04 to 3.07 Å, where Se had 6 Pb at 3.07 Å.", "That near the valence-band top, and at so high a charge, (+4/−2) may not lie in the gap at all, given the error of the correction for the cell's size. No sure result came of the search for a distortion that traps a hole at a charge of −2, so a lower state at a charge of −1 may have been missed."]}, "run_times": ["HSE06 single point, with a search for lower states, in our DFT code, 2 runs (54 atoms): 178 to 208 s each on 8 vCPUs (AMD EPYC, Intel Xeon).", "HSE06 relaxation, with a search for lower states, in our DFT code, 8 runs (54 atoms): 107 to 1,973 s each on 8 vCPUs (AMD EPYC, Intel Xeon).", "HSE06 band edges of the host in our DFT code (2 atoms): 6 s on 16 vCPUs (AMD EPYC).", "DD-RSH-CAM single point, with a search for lower states, in our DFT code, 2 runs (54 atoms): 139 to 393 s each on 8 vCPUs (AMD EPYC, Intel Xeon).", "DD-RSH-CAM relaxation, with a search for lower states, in our DFT code, 8 runs (54 atoms): 129 to 4,571 s each on 8 vCPUs (AMD EPYC, Intel Xeon).", "DD-RSH-CAM band edges of the host in our DFT code (2 atoms): 6 s on 16 vCPUs (AMD EPYC).", "HSE06 single point of a reference in our DFT code, 2 runs (2 to 3 atoms): 12 to 17 s each on 8 vCPUs (AMD EPYC).", "r²SCAN+rVV10 single point, with a search for lower states, in our DFT code, 5 runs (54 atoms): 60 to 736 s each on 8 vCPUs (AMD EPYC, Intel Xeon).", "r²SCAN+rVV10 single point of a reference in our DFT code, 2 runs (2 to 3 atoms): 3 to 5 s each on 8 vCPUs (AMD EPYC, Intel Xeon)."]}